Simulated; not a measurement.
{"formula": "Sc2Cr3Si4", "space_group": "P4_12_12", "property": "Bader charges", "method": {"name": "r²SCAN, with Bader's analysis of the density", "program": "our DFT code", "known_error": "In our tests on over 100 crystals, our DFT code's and VASP's mean charges of an element differed by 0.01 e in the median, and by about 0.3 e at most, in perchlorates, where our DFT code's match a calculation with all the electrons."}, "notes": ["Sites are numbered by element in the order of the structure's list, and are given only where an element's atoms differ by 0.05 e or more.", "A Bader charge is not an oxidation state: in a salt it's usually smaller, and in an alloy it also counts how the atoms share the space.", "Our own script averages the atoms' charges, and gives any maximum of the density on a bond between two like atoms of a non-metal or metalloid to those atoms.", "Electrons between the atoms, as in an electride, count as an atom's unless the density has a maximum there.", "The remaining notes are on the crystal's structure and ground state.", "r²SCAN can give a metal moments that are too large, or that the real one lacks, and can choose the wrong order."], "structure": {"cell": {"a": 6.527, "c": 12.246}, "sites": [["Sc", "8b", 0.0046, 0.3368, 0.2195], ["Cr", "4a", 0.1651, 0.1651, 0], ["Cr", "8b", 0.0006, 0.1746, 0.6189], ["Si", "8b", 0.0294, 0.2841, 0.8106], ["Si", "8b", 0.123, 0.7981, 0.9304]], "relaxed_in": "r²SCAN", "starting_structure": "a calculated one from the Open Quantum Materials Database"}, "values": {"mean_charges_e": {"Sc": 1.49, "Cr": 0.46, "Si": -1.09}, "charges_of_unlike_sites_e": {"Cr1": 0.54, "Cr2": 0.42, "Si1": -1.01, "Si2": -1.17}, "mean_basin_volumes_Å3": {"Sc": 10.5, "Cr": 11.8, "Si": 18.5}}, "ground_state": {"method": "r²SCAN", "program": "our DFT code", "energy_above_hull_meV_per_atom": 0, "magnetic_order": "antiferromagnetic"}, "run_times": {"this_property": ["Our DFT code, r²SCAN single point with Bader charges (36 atoms, 192 k-points, spin-polarised): 7.7 min on 16 vCPUs (Intel Xeon)."]}}